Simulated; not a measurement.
{"formula": "LaNi9In2", "space_group": "P4/mbm", "property": "Bader charges", "method": {"name": "r²SCAN, with Bader's analysis of the density", "program": "our DFT code", "known_error": "In our tests on over 100 crystals, our DFT code's and VASP's mean charges of an element differed by 0.01 e in the median, and by about 0.3 e at most, in perchlorates, where our DFT code's match a calculation with all the electrons."}, "notes": ["Sites are numbered by element in the order of the structure's list, and are given only where an element's atoms differ by 0.05 e or more.", "A Bader charge is not an oxidation state: in a salt it's usually smaller, and in an alloy it also counts how the atoms share the space.", "Our own script averages the atoms' charges, and gives any maximum of the density on a bond between two like atoms of a non-metal or metalloid to those atoms.", "Electrons between the atoms, as in an electride, count as an atom's unless the density has a maximum there.", "The remaining notes are on the crystal's structure and ground state.", "r²SCAN can give a metal moments that are too large, or that the real one lacks, and can choose the wrong order."], "values": {"mean_charges_e": {"La": 1.47, "Ni": -0.25, "In": 0.4}, "charges_of_unlike_sites_e": {"Ni1": -0.15, "Ni2": -0.2, "Ni3": -0.33}, "mean_basin_volumes_Å3": {"La": 19.5, "Ni": 12.6, "In": 16.3}}, "structure": {"cell": {"a": 8.23, "c": 4.892}, "sites": [["La", "2a", 0, 0, 0], ["Ni", "2c", 0, 0.5, 0.5], ["Ni", "8j", 0.0671, 0.2104, 0.5], ["Ni", "8k", 0.1756, 0.6756, 0.2543], ["In", "4g", 0.3766, 0.8766, 0]], "relaxed_in": "r²SCAN", "starting_structure": "a calculated one from the Materials Project"}, "ground_state": {"method": "r²SCAN", "program": "our DFT code", "energy_above_hull_meV_per_atom": 0, "magnetic_order": "antiferromagnetic"}, "run_times": {"this_property": ["Our DFT code, r²SCAN single point with Bader charges (48 atoms, 150 k-points, spin-polarised): 3.4 min on 16 vCPUs (AMD EPYC)."]}}